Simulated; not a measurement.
{"formula": "C4H18N2O9P2Zn", "space_group": "P-1", "property": "spin–orbit splittings at the band edges", "method": {"name": "r²SCAN with spin–orbit coupling", "program": "dft", "known_error": "In our tests on 11 semiconductors with no atom heavier than tellurium, r²SCAN's split-off energies were typically 5% under the measured ones (in Carrier and Wei, arXiv:cond-mat/0403409), while its gaps are usually too narrow, and its spin splittings have had only one test against measurement (Sakano et al., arXiv:1205.3005)."}, "notes": ["The bands, and so the gap, were made self-consistent with spin–orbit coupling, with no atom moved.", "The crystal has an inversion, which with time reversal keeps every level twofold, so no band's spins are split.", "Coordinates of k are in the reciprocal axes of the conventional cell.", "The remaining notes are on the crystal's structure and ground state.", "The gap in r²SCAN+rVV10 is typically 20 to 30% too narrow, by our tests."], "values": {"r²SCAN_gap_without_the_coupling_eV": 5.55, "r²SCAN_gap_with_the_coupling_eV": 5.55, "valence_top_at": "near k = (0, 0.5, 0.33)", "conduction_bottom_at": "Γ", "valence_spin_splitting_meV": 0, "valence_spin_splitting_coefficient_α_eV_Å": 0, "conduction_spin_splitting_meV": 0, "conduction_spin_splitting_coefficient_α_eV_Å": 0}, "structure": {"cell": {"a": 8.089, "b": 8.67, "c": 8.737, "alpha": 88.09, "beta": 90.31, "gamma": 90.31}, "sites": [["N", "2i", 0.0309, 0.3049, 0.0979], ["N", "2i", 0.4486, 0.8714, 0.672], ["H", "2i", 0.0343, 0.2811, 0.2148], ["H", "2i", 0.0577, 0.0472, 0.6309], ["H", "2i", 0.0553, 0.4828, 0.8335], ["H", "2i", 0.0759, 0.7417, 0.95], ["H", "2i", 0.1534, 0.5177, 0.1032], ["H", "2i", 0.1246, 0.8324, 0.1912], ["H", "2i", 0.165, 0.1068, 0.0454], ["H", "2i", 0.1696, 0.2562, 0.9006], ["H", "2i", 0.2873, 0.2774, 0.0713], ["H", "2i", 0.2874, 0.7649, 0.1258], ["H", "2i", 0.3222, 0.8622, 0.6449], ["H", "2i", 0.3321, 0.0504, 0.4329], ["H", "2i", 0.3879, 0.6008, 0.9658], ["H", "2i", 0.4004, 0.9119, 0.9021], ["H", "2i", 0.4018, 0.0811, 0.7806], ["H", "2i", 0.4085, 0.0082, 0.1673], ["H", "2i", 0.4624, 0.1667, 0.5458], ["H", "2i", 0.4922, 0.7606, 0.6979], ["Zn", "2i", 0.258, 0.4562, 0.4679], ["C", "2i", 0.0286, 0.4761, 0.08], ["C", "2i", 0.1736, 0.2311, 0.0235], ["C", "2i", 0.4618, 0.9709, 0.8061], ["C", "2i", 0.4604, 0.0725, 0.4659], ["P", "2i", 0.0652, 0.7659, 0.5046], ["P", "2i", 0.4602, 0.4654, 0.7715], ["O", "2i", 0.0102, 0.155, 0.6461], ["O", "2i", 0.0681, 0.3318, 0.4135], ["O", "2i", 0.124, 0.89, 0.6131], ["O", "2i", 0.2109, 0.6725, 0.4505], ["O", "2i", 0.1912, 0.8298, 0.0984], ["O", "2i", 0.3542, 0.3808, 0.6565], ["O", "2i", 0.3382, 0.5717, 0.8628], ["O", "2i", 0.4161, 0.4196, 0.305], ["O", "2i", 0.4555, 0.6478, 0.1174]], "relaxed_in": "r²SCAN+rVV10", "starting_structure": "a measured one from the Crystallography Open Database"}, "ground_state": {"method": "r²SCAN+rVV10", "program": "dft", "energy_above_hull_meV_per_atom": 63, "magnetic_order": "none"}, "notes_on_the_results": {"notes": ["Without the coupling, neither edge is a threefold level that lies clear of the other bands, so no split-off energy is given."]}, "run_times": {"this_property": ["r²SCAN single point, 2 runs (72 atoms): 10 s (16 k-points) and 26 s (72 k-points) on 16 vCPUs (AMD EPYC).", "r²SCAN single point with band energies, 2 runs (72 atoms, 16 k-points): 18 s (bands at 22 k-points) and 37 s (bands at 77 k-points) on 16 vCPUs (AMD EPYC).", "r²SCAN+SOC single point with band energies (72 atoms, 16 k-points, with a search for the band edges over many further k-points): 47 s on 16 vCPUs (AMD EPYC).", "Together these used 37 vCPU-minutes."]}}